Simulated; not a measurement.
{"formula": "Mg4Pd7Au", "space_group": "P-1", "property": "Mössbauer parameters", "of": {"nucleus": "197Au"}, "method": {"name": "r²SCAN", "program": "dft", "known_error": "Those of linear gold(I) were 11 to 38% too small, and those of square-planar gold(III) up to 1.9 mm/s off, most of all where the measured one is near zero."}, "notes": ["Spin–orbit coupling is left out, which can move the gradients at and beside Au. In our tests it moved some heavy elements' by next to nothing, and Bi's in Bi₂Se₃ by over half."], "values": {"sites": {"Au": {"isomer_shift_mm_per_s": null, "quadrupole_splitting_mm_per_s": 1.49, "Vzz_1e21_V_per_m2": 13.6, "asymmetry": 0.41, "Vzz_axis": "towards a neighbouring Mg"}}}, "structure": {"cell": {"a": 4.99, "b": 5.523, "c": 7.313, "alpha": 77.94, "beta": 72.95, "gamma": 89.25}, "sites": [["Mg", "2i", 0.1869, 0.9338, 0.3205], ["Mg", "2i", 0.3162, 0.3412, 0.6776], ["Pd", "1a", 0, 0, 0], ["Pd", "2i", 0.1788, 0.4189, 0.3425], ["Pd", "2i", 0.3204, 0.8431, 0.6581], ["Pd", "2i", 0.4962, 0.7487, 1], ["Au", "1c", 0, 0.5, 0]], "relaxed_in": "r²SCAN", "starting_structure": "a calculated one from the Alexandria database"}, "ground_state": {"method": "r²SCAN", "program": "dft", "energy_above_hull_meV_per_atom": 79, "magnetic_order": "none"}, "notes_on_the_results": {"notes": ["The parameters are for atoms at rest. Velocities are for the γ ray of 77.3 keV. The splitting has the sign of eQVzz, for the ground level's tabulated quadrupole moment Q of +547 mb (Stone, IAEA, INDC(NDS)-0833, 2021).", "At Au the isomer shift comes out as +2.05 mm/s.", "By Löwdin's projections in the DFT code, Au's d orbitals hold 9.73 electrons, and dxy + dx²−y² − (dxz + dyz)/2 − dz² is −0.01, with z along the axis of Vzz. These counts move charge from anions to cations, so they compare only between sites with like neighbours, and to about 0.03 electron. A positive imbalance makes Vzz more positive, but uneven p orbitals, which aren't counted, often outweigh it.", "The isomer shift is against a source in Pt, from the density at the nucleus by a straight line that is fitted to the measured shifts of 12 sites. It misses those by nearly a fifth of their range, so the shift isn't given as a value."]}, "run_times": {"this_property": ["r²SCAN single point with electric field gradients (12 atoms, 1,056 k-points): 90 s on 16 vCPUs (Intel Xeon).", "r²SCAN single point with electric field gradients on a coarser k-mesh as a check (12 atoms, 480 k-points): 3.3 min on 4 vCPUs (Intel Xeon).", "r²SCAN single point (12 atoms, 480 k-points): 27 s on 16 vCPUs (AMD EPYC).", "Together these used 44 vCPU-minutes."]}}